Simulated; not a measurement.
{"formula": "La2MgPt2", "space_group": "P4/mbm", "property": "optical response and colour of a metal", "method": {"name": "r²SCAN", "program": "dft", "known_error": "In our tests on 21 metals, its reflectance near 633 nm missed the measured one by 4 percentage points in the median, but by 19 to 28 in copper, TiN and AuAl₂, and in an earlier test by 38 in VN."}, "notes": ["The spectrum is that of independent particles, without local fields or spin–orbit coupling. The free electrons' damping isn't calculated, but taken as 0.1 eV. The transitions between bands are smeared by 0.1 eV, and their lifetimes, which would smooth peaks and dips, are left out.", "A reflectance is a flat surface's at normal incidence, and the colour is that of its mirror reflection in daylight. They and ε are means over polarisations. The film is free-standing and has that mean ε, and the sunlight is AM1.5G. The sphere is far smaller than the wavelength, and a value for a range is a mean over photon energy. The dip is the lowest clear local minimum from 390 to 750 nm, and its place is only rough.", "r²SCAN misplaces the f levels of La, so the transitions from or to them are unreliable.", "The lowest plasmon is taken as the first energy at which ε₁ rises through zero with an ε₂ under 2, or under 5 if that zero is sharp. The strongest peak of energy loss can lie far higher. Over 8 eV ε₁ often grazes zero, so the plasmon can be many eV wide, and another zero could have counted. Its energy hasn't been tested against measurement."], "structure": {"cell": {"a": 7.857, "c": 4.016}, "sites": [["La", "4g", 0.1678, 0.6678, 0], ["Mg", "2b", 0, 0, 0.5], ["Pt", "4h", 0.3636, 0.8636, 0.5]], "relaxed_in": "r²SCAN", "starting_structure": "a calculated one from the Open Quantum Materials Database"}, "values": {"unscreened_plasma_energy_of_free_electrons_eV": 3.65, "polarisation_of_plasmon_and_onset": "none, as they are those of the mean ε", "lowest_plasmon_eV": 11.63, "interband_onset_eV": null, "reflectance_percent": {"450 nm": 44, "550 nm": 40, "633 nm": 57, "650 nm": 58}, "permittivity_at_633_nm": {"ε1": -5.4, "ε2": 12}, "dip_in_reflectance": {"wavelength_nm": 540, "reflectance_percent": 40}, "interband_ε2": {"0.5 eV": 72, "0.75 eV": 47, "1 eV": 26, "1.25 eV": 20, "1.5 eV": 23, "2 eV": 11, "3 eV": 13, "5 eV": 7.7}, "plasmonic_quality_−ε1/ε2_at_633_nm": 0.43, "colour_CIELAB": {"L*": 72, "a*": 11, "b*": 0, "C*": 11}, "sunlight_absorbed_by_an_opaque_piece_percent": 44, "daylight_through_a_10_nm_film_percent": 38, "width_of_hyperbolic_range_eV": 0.0, "absorption_of_a_small_sphere_in_water_um2_per_um3": {"400 to 700 nm": 19, "700 to 1350 nm": 6.3}, "mean_interband_ε2_from_800_to_2500_nm": 34}, "ground_state": {"method": "r²SCAN", "program": "dft", "energy_above_hull_meV_per_atom": 31, "magnetic_order": "none"}, "notes_on_the_results": {"notes": ["The free electrons' plasma energy is 3.65 eV (3.7 across c and 3.6 along c). The mean ε₁ first rises through zero at 2.18 eV, but with an ε₂ of 9.7 that is too damped to count as a plasmon. The lowest zero that is sharp, or has little loss, is the plasmon at 11.63 eV.", "Up to 8 eV, the mean ε₂ of the transitions between bands has a local peak of 13 at 3.0 eV. It is already over 1 at 0.3 eV, the lowest energy that is looked at, so no onset is given. A clear window, in which it stays under 1 just above the plasmon, is looked for only where the plasmon lies under 5 eV.", "At 633 nm, depending on the polarisation, it reflects 58% across c and 53% along c, a contrast of 5 points.", "Between 0.5 and 5 eV, a small sphere of it in water absorbs with its most prominent peak at 2.12 eV, where its cross-section for each volume is 23 μm² per μm³ and ε is −2.1 + 8.0i for the polarisation that absorbs most. By 5 eV that cross-section has risen further, to 64. The sphere's plasmon needs ε₁ near −3.5 and a small ε₂.", "From 2.50 eV to 3.69 eV, ε₁ is negative for one polarisation and positive for another, and that is the widest of several such stretches. But to count as hyperbolic it has to be larger in size than ε₂ in both, and no such range is 0.05 eV wide. Within that stretch it comes nearest at 2.84 eV, where ε is −1.2 + 12i across c and 9.5 + 12i along c."]}, "run_times": {"this_property": ["r²SCAN single point with independent-particle optics (10 atoms, 224 k-points, 112-point k-mesh for the optics, 207 bands, k·p interpolation between the k-points): 2.0 min on 4 vCPUs (AMD EPYC)."]}}